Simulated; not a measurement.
{"material": "amorphous As₄₄Ge₁₆P₇Se₃₃", "nominal_atomic_percent": {"As": 44.0, "Ge": 16.0, "P": 7.0, "Se": 33.0}, "how_its_cells_were_made": "A learned potential (a NEP) cooled 6 melts of about 100 atoms (starting temperature 1200 K) at 0.7 K/ps, under 0.3 GPa, and another, PET-MAD, annealed them. VASP, in r²SCAN+rVV10 without spin, then relaxed each glass's atoms and volume at 0 K. The melts were cooled under a load, which was chosen to bring six trial glasses near their measured densities. So fast a quench leaves more disorder than a real glass has, and the composition may really crystallise or unmix.", "cells": 6, "density": {"method": "The volume that VASP's r²SCAN+rVV10 gave after the learned potential's quench.", "known_error": "It was about 4% under the measured density in 32 chalcogenide glasses and films.", "g_per_cm3": 4.45}, "thermal_conductivity": {"method": "Calculated by the harmonic theory of Allen and Feldman, in r²SCAN+rVV10 without spin, by our plane-wave PAW DFT code. That relaxed each cell's atoms again at its volume, to 0.003 eV/Å, and found its force constants by perturbation theory, at 300 eV and Γ. They were interpolated to 4×4×4 wavevectors, with the long-ranged forces of the Born charges. A mode's diffusivity sums its couplings to the others by the heat flux, and we gave that sum's delta function a Gaussian's standard deviation of 0.44 to 0.49 meV, which is four spacings of the lower half of the modes. The modes have Bose–Einstein statistics, and the structure is frozen at every temperature. Anharmonicity, the long free paths of sound waves, any electrons' heat and a film's interfaces are left out.", "known_error": "It usually reads low, and it failed its check on changes. For about 35 chalcogenide glasses and films at room temperature, it gave a median of about 0.75 of the measured value, and 0.6 to 1.15 for eight in ten. Most bulk selenides read about 0.7, as did Ge₂Sb₂Te₅, the best-measured film, while one laboratory's films and two Te-rich glasses mostly read high. It followed the changes among bulk Ge–Ga–Se glasses, but among like tellurides it did worse than assuming none. Other temperatures are unchecked, and many such glasses soften or crystallise below 600 K.", "numerical_tests": "In tests on about ten chalcogenide cells, another k-point moved the value at 300 K by up to 4%, and the recommended 500 eV by about 1% at most. Leaving out the Born charges' forces lowered it by 2 to 6%. VASP's force constants, with our own sum, gave 7% more in one cell. Twice the atoms moved GeSe₂'s by −1 ± 3%.", "cautions": ["Some of these results are doubtful; see the notes after them."], "at_300_k_w_per_m_k": 0.163, "its_standard_error_over_the_cells": 0.002, "by_cell_at_300_k_w_per_m_k": {"1": 0.164, "2": 0.17, "3": 0.155, "4": 0.167, "5": 0.165, "6": 0.159}, "thermal_diffusivity_at_300_k_mm2_per_s": 0.114, "by_temperature_w_per_m_k": {"100 K": 0.146, "150 K": 0.156, "200 K": 0.16, "250 K": 0.162, "300 K": 0.163, "400 K": 0.164, "500 K": 0.165, "600 K": 0.165}, "notes_on_the_results": {"cautions": ["In cells 1 and 6, some interpolated modes away from Γ are imaginary, and are left out."]}}, "minimum_thermal_conductivity": {"method": "Cahill and Pohl's formula, for comparison, with the speeds of sound from Voigt's averages of VASP's r²SCAN+rVV10 elastic constants. For those a learned potential proposed how the ions follow a strain.", "known_error": "It reads high. For about 35 chalcogenides, the value at 300 K was a median 1.3 times the measured one, and 1.1 to 2.1 for eight in ten. Such cells' Young's moduli average about 14% under the measured ones, so the speeds are probably a little low.", "longitudinal_and_transverse_speeds_km_per_s": [2.61, 1.4], "at_300_k_w_per_m_k": 0.33, "at_high_temperature_w_per_m_k": 0.33}, "thermodynamics": {"method": "Our harmonic sums over the same r²SCAN+rVV10 modes of our DFT code, at constant volume.", "known_error": "They weren't checked against measurements. They leave out anharmonicity, expansion, the glass transition and the configurational entropy.", "heat_capacity_j_per_g_k": {"100 K": 0.222, "150 K": 0.273, "200 K": 0.299, "250 K": 0.313, "300 K": 0.321, "400 K": 0.33, "500 K": 0.334, "600 K": 0.337}, "vibrational_entropy_at_300_k_j_per_k_and_mole_of_atoms": 38.1, "zero_point_energy_mev_per_atom": 29.9}, "vibrations": {"method": "Our sums over the same harmonic r²SCAN+rVV10 modes and Allen–Feldman diffusivities of our DFT code, with the cells pooled. A participation ratio is 1 where all atoms share a mode's energy equally.", "known_error": "They weren't checked against measurements. In four cells of various glasses, VASP's wavenumbers agreed within about 5 cm⁻¹ (root mean square). So small a cell describes the lowest band poorly, and overstates a localised mode's participation ratio.", "columns": ["per cent of the modes", "their mean diffusivity in mm²/s", "per cent of the conductivity at 300 K", "their mean participation ratio at Γ", "per cent of the infrared intensity at Γ, by the Born charges of every cell"], "by_wavenumber_per_cm": {"0 to 50": [12.6, 0.344, 40.4, 0.42, 2.3], "50 to 100": [23.3, 0.183, 39.4, 0.44, 8.1], "100 to 150": [15.8, 0.084, 12.0, 0.35, 8.7], "150 to 200": [8.4, 0.021, 1.6, 0.14, 12.0], "200 to 250": [19.4, 0.024, 4.0, 0.16, 35.8], "250 to 300": [13.9, 0.021, 2.4, 0.12, 24.2], "300 to 350": [3.8, 0.007, 0.2, 0.05, 5.7], "350 to 400": [2.3, 0.002, 0.0, 0.02, 2.7], "400 to 450": [0.6, 0.0, 0.0, 0.02, 0.4], "450 to 500": [0.1, 0.0, 0.0, 0.02, 0.0]}}, "dielectric_response": {"method": "Perturbation theory in r²SCAN+rVV10 by our DFT code, on one shifted k-point, with the ions' part from the harmonic modes at Γ. One soft mode can dominate that part in a cell, so these are medians over every cell.", "known_error": "These weren't checked against measurements, and defect levels in a quenched cell's gap can inflate them. In 99 chalcogenide cells the electronic constant was a median 6% above that of a method in VASP, and the static one 9%. In cells 1, 2, 3, 4 and 5, the program warned that the k-points may be too few for this response.", "electronic_dielectric_constant": 10.1, "static_dielectric_constant": 14.5, "mean_born_charges_e": {"As": 0.34, "Ge": 2.12, "P": -0.17, "Se": -1.48}}, "run_times": ["r²SCAN+rVV10 relaxation, perturbation theory with a field and Allen–Feldman sums in our DFT code, 6 runs (98 to 102 atoms): 813 to 1,018 s each on 16 vCPUs (AMD EPYC)."]}